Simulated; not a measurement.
{"formula": "Sc3MgCu2", "space_group": "P4/mmm", "property": "Bader charges", "method": {"name": "r²SCAN, with Bader's analysis of the density", "program": "our DFT code", "known_error": "In our tests on over 100 crystals, our DFT code's and VASP's mean charges of an element differed by 0.01 e in the median, and by about 0.3 e at most, in perchlorates, where our DFT code's match a calculation with all the electrons."}, "notes": ["Sites are numbered by element in the order of the structure's list, and are given only where an element's atoms differ by 0.05 e or more.", "A Bader charge is not an oxidation state: in a salt it's usually smaller, and in an alloy it also counts how the atoms share the space.", "Our own script averages the atoms' charges, and gives any maximum of the density on a bond between two like atoms of a non-metal or metalloid to those atoms.", "Electrons between the atoms, as in an electride, count as an atom's unless the density has a maximum there."], "structure": {"cell": {"a": 3.247, "c": 10.912}, "sites": [["Sc", "1a", 0, 0, 0], ["Sc", "2g", 0, 0, 0.2916], ["Mg", "1d", 0.5, 0.5, 0.5], ["Cu", "2h", 0.5, 0.5, 0.1513]], "relaxed_in": "r²SCAN", "starting_structure": "a calculated one from the Alexandria database"}, "values": {"mean_charges_e": {"Sc": 1.33, "Mg": -0.14, "Cu": -1.92}, "charges_of_unlike_sites_e": {"Sc1": 1.49, "Sc2": 1.25}, "mean_basin_volumes_Å3": {"Sc": 13.5, "Mg": 22.8, "Cu": 25.8}}, "ground_state": {"method": "r²SCAN", "program": "our DFT code", "energy_above_hull_meV_per_atom": 3, "magnetic_order": "none"}, "run_times": {"this_property": ["Our DFT code, r²SCAN single point with Bader charges (6 atoms, 726 k-points): 17 s on 4 vCPUs (AMD EPYC)."]}}